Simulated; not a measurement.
{"material": "amorphous Sn₄₂Si₂₄Zr₂₀In₁₄ oxide", "nominal_atomic_percent": {"In": 4.78, "O": 65.87, "Si": 8.19, "Sn": 14.33, "Zr": 6.83}, "how_its_cells_were_made": "The learned potential PET-MAD-S 1.6 cooled 6 melts of about 98 atoms (starting temperature 3400 to 4400 K) at 75 to 96 K/ps, with its pressure corrected to DFT's, to 45% of their starting temperature, and then to 300 K in a few ps. VASP, in r²SCAN+rVV10 without spin, then relaxed each glass's atoms and volume at 0 K. Springs kept the hot anions from pairing. So fast a quench leaves more disorder than a real glass has, and the composition may really crystallise or unmix.", "cell": "Number 5 of 6. One cell's values scatter about the glass's.", "atoms_in_the_cell": {"In": 6, "O": 65, "Si": 8, "Sn": 14, "Zr": 6}, "structure": {"method": "A learned potential's quench, last relaxed in r²SCAN+rVV10 by our DFT code.", "cubic_cell_side_angstrom": 10.685, "positions_angstrom": {"In": [[8.43, 5.78, 2.51], [6.97, 7.54, 9.76], [7.82, 0.55, 9.62], [2.53, 5.33, 2.37], [3.48, 4.05, 7.17], [2.32, 8.55, 2.32]], "O": [[4.48, 0.49, 6.3], [4.09, 5.66, 5.88], [8.78, 3.1, 1.28], [9.81, 10.31, 9.59], [9.75, 1.3, 4.61], [7.78, 1.81, 5.83], [4.48, 0.62, 1.41], [6.51, 1.08, 8.1], [9.53, 4.8, 8.43], [5.47, 8.45, 6.26], [7.54, 1.82, 3.22], [1.75, 7.9, 5.62], [6.22, 3.23, 1.35], [2.26, 3.22, 1.65], [8.77, 9.78, 4.01], [7.05, 6.31, 7.97], [5.6, 9.2, 3.49], [1.52, 4.44, 8.22], [0.65, 9.7, 3.27], [9.37, 6.1, 4.41], [9.36, 2.09, 9.45], [7.35, 9.37, 8.59], [2.61, 2.61, 5.92], [5.17, 6.5, 0.35], [1.49, 1.54, 3.34], [6.22, 9.12, 0.61], [1.76, 4.85, 4.41], [9.82, 5.82, 1.0], [4.73, 10.55, 9.53], [0.27, 3.77, 0.09], [9.24, 10.56, 6.73], [7.22, 0.89, 0.78], [5.03, 7.98, 8.82], [1.07, 1.41, 10.61], [0.77, 1.09, 8.08], [6.58, 6.36, 5.36], [3.81, 8.87, 0.75], [7.25, 4.41, 3.6], [7.49, 5.5, 0.14], [3.16, 2.43, 8.53], [3.09, 10.11, 3.68], [10.55, 3.47, 6.29], [8.54, 8.02, 6.24], [10.59, 6.02, 6.64], [5.4, 3.49, 6.26], [1.55, 8.08, 0.25], [1.08, 6.91, 2.81], [2.95, 9.55, 7.52], [4.37, 4.44, 2.98], [4.55, 5.25, 8.72], [10.36, 3.5, 3.36], [7.1, 7.31, 2.91], [3.76, 7.09, 2.78], [9.87, 0.62, 1.88], [4.17, 3.38, 0.06], [6.91, 10.34, 5.41], [8.0, 4.16, 6.23], [0.53, 8.53, 7.93], [2.54, 5.51, 0.13], [2.69, 7.06, 8.03], [7.11, 3.52, 9.21], [1.44, 0.26, 5.62], [9.11, 7.64, 9.49], [4.72, 1.99, 3.8], [9.47, 8.67, 1.74]], "Si": [[7.44, 2.18, 1.67], [9.76, 9.94, 2.7], [1.65, 0.08, 4.07], [10.66, 1.04, 9.44], [4.86, 10.14, 0.37], [1.94, 8.29, 7.21], [0.11, 4.59, 7.45], [8.57, 0.35, 5.35]], "Sn": [[10.35, 7.6, 0.35], [5.74, 4.55, 10.35], [0.65, 6.5, 4.74], [5.41, 7.8, 1.96], [9.02, 4.16, 10.22], [7.02, 8.38, 4.77], [5.19, 6.69, 7.22], [4.99, 0.18, 4.4], [5.5, 4.72, 4.61], [8.42, 6.05, 6.44], [9.34, 9.05, 7.93], [1.06, 2.96, 4.77], [4.31, 2.58, 1.95], [6.93, 2.82, 7.33]], "Zr": [[2.2, 3.49, 10.07], [3.31, 7.14, 9.96], [2.52, 0.91, 7.21], [0.21, 2.35, 1.66], [5.41, 9.96, 7.71], [8.62, 3.07, 4.47]]}}, "density": {"method": "The volume that VASP's r²SCAN+rVV10 gave after the learned potential's quench.", "known_error": "It was 4% from the measured density (root mean square) in 45 oxide glasses and dense films.", "g_per_cm3": 5.67}, "thermal_conductivity": {"method": "Calculated by the harmonic theory of Allen and Feldman, in r²SCAN+rVV10 without spin, by our plane-wave PAW DFT code. That relaxed the cell's atoms again at its volume, to 0.003 eV/Å, and found its force constants by perturbation theory, at 500 eV and Γ. They were interpolated to 4×4×4 wavevectors, with the long-ranged forces of the Born charges. A mode's diffusivity sums its couplings to the others by the heat flux, and we gave that sum's delta function a Gaussian's standard deviation of 1.2 meV, which is four spacings of the lower half of the modes. The modes have Bose–Einstein statistics, and the structure is frozen at every temperature. Anharmonicity, the long free paths of sound waves, any electrons' heat and a film's interfaces are left out.", "known_error": "It usually reads low, and it failed its check on films. For about 55 bulk oxide glasses at room temperature, it gave a median 0.8 of the measured value, and 0.65 to 1.1 for eight in ten. About a quarter of those were measured as diffusivities, which we multiplied by our own heat capacities. For 19 oxide and nitride films the median was 0.8 too, but that range was 0.5 to 1.6, and it predicted the changes between one laboratory's films no better than assuming none. In–Zn and In–Ga–Zn oxides read 0.45 to 0.75, and no oxide of Hf or Zr could be checked. Other temperatures are nearly unchecked, and the cold values can be much lower still, as Si₃N₄'s was at 100 K.", "at_300_k_w_per_m_k": 0.786, "along_x_y_and_z_at_300_k_w_per_m_k": [0.769, 0.803, 0.785], "by_temperature_w_per_m_k": {"100 K": 0.421, "150 K": 0.567, "200 K": 0.667, "250 K": 0.736, "300 K": 0.786, "400 K": 0.847, "500 K": 0.882, "600 K": 0.903}}, "dielectric_response": {"method": "Perturbation theory in r²SCAN+rVV10 by our DFT code, on a shifted 2×2×2 mesh, with the ions' part from the harmonic modes at Γ. One soft mode can dominate that part in a cell.", "known_error": "These weren't themselves checked against measurements. In 356 oxide cells both constants were a median 2% above those of a method in VASP, whose static constant erred by about 25% against measured oxides. That one was 1.6 to 1.8 times too high for five of nine films with much La or Zr, and only 0.4 to 0.6 of the four highest measured constants, those of Nb₂O₅, SrTa₂O₆, LaLuO₃ and a bismuth borate.", "electronic_dielectric_constant": 3.99, "static_dielectric_constant": 14.3, "mean_born_charges_e": {"In": 3.32, "O": -2.09, "Si": 3.59, "Sn": 4.1, "Zr": 4.98}}, "run_times": ["r²SCAN+rVV10 relaxation, perturbation theory with a field and Allen–Feldman sums in our DFT code (99 atoms): 509 s on 16 vCPUs (AMD EPYC)."]}